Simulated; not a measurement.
{"formula": "WRh2Pd4", "space_group": "C2/m", "property": "optical response and colour of a metal", "method": {"name": "r²SCAN", "program": "dft", "known_error": "In our tests on 21 metals, its reflectance near 633 nm missed the measured one by 4 percentage points in the median, but by 19 to 28 in copper, TiN and AuAl₂, and in an earlier test by 38 in VN."}, "notes": ["The spectrum is that of independent particles, without local fields or spin–orbit coupling. The free electrons' damping isn't calculated, but taken as 0.1 eV. The transitions between bands are smeared by 0.1 eV, and their lifetimes, which would smooth peaks and dips, are left out.", "A reflectance is a flat surface's at normal incidence, and the colour is that of its mirror reflection in daylight. They and ε are means over polarisations. The film is free-standing and has that mean ε, and the sunlight is AM1.5G. The sphere is far smaller than the wavelength, and a value for a range is a mean over photon energy.", "The lowest plasmon is taken as the first energy at which ε₁ rises through zero with an ε₂ under 2, or under 5 if that zero is sharp. The strongest peak of energy loss can lie far higher. Over 8 eV ε₁ often grazes zero, so the plasmon can be many eV wide, and another zero could have counted. Its energy hasn't been tested against measurement."], "values": {"unscreened_plasma_energy_of_free_electrons_eV": 3.99, "least_unscreened_plasma_energy_over_polarisations_eV": 3.75, "polarisation_of_plasmon_and_onset": "in the direction in which the crystal conducts best", "lowest_plasmon_eV": 9.12, "interband_onset_eV": null, "reflectance_percent": {"450 nm": 70, "550 nm": 69, "633 nm": 67, "650 nm": 67}, "permittivity_at_633_nm": {"ε1": -8.1, "ε2": 37}, "interband_ε2": {"0.5 eV": 150, "0.75 eV": 92, "1 eV": 75, "1.25 eV": 61, "1.5 eV": 44, "2 eV": 37, "3 eV": 20, "5 eV": 5.8}, "plasmonic_quality_−ε1/ε2_at_633_nm": 0.22, "colour_CIELAB": {"L*": 86, "a*": -1, "b*": -1, "C*": 2}, "sunlight_absorbed_by_an_opaque_piece_percent": 29, "daylight_through_a_10_nm_film_percent": 10, "width_of_hyperbolic_range_eV": 0.0, "absorption_of_a_small_sphere_in_water_um2_per_um3": {"400 to 700 nm": 8.1, "700 to 1350 nm": 2.7}, "mean_interband_ε2_from_800_to_2500_nm": 78}, "structure": {"cell": {"a": 8.615, "b": 3.848, "c": 6.221, "beta": 98.67}, "sites": [["W", "2a", 0, 0, 0], ["Rh", "4i", 0.2911, 0, 0.8692], ["Pd", "4i", 0.1448, 0, 0.4206], ["Pd", "4i", 0.4305, 0, 0.283]], "relaxed_in": "r²SCAN", "starting_structure": "a calculated one from the Alexandria database"}, "ground_state": {"method": "r²SCAN", "program": "dft", "energy_above_hull_meV_per_atom": 62, "magnetic_order": "none"}, "notes_on_the_results": {"notes": ["The free electrons' plasma energy is 3.99 eV (4.2 at 40° from a, 4.0 at 31° from c and 3.7 along b). The plasmon is given for light polarised in the direction in which the crystal conducts best. With the transitions between bands, the lowest plasmon lies at 9.12 eV, where that polarisation's ε₁ rises through zero and ε₂, with the free electrons' part, is 1.8.", "For light polarised in the direction in which the crystal conducts best, the ε₂ of the transitions between bands is already over 1 at 0.3 eV, the lowest energy that is looked at, so no onset is given. A clear window, in which it stays under 1 just above the plasmon, is looked for only where the plasmon lies under 5 eV.", "At 633 nm, depending on the polarisation, the reflectance runs from 64 to 69%, a contrast of 5 points.", "The absorption of a small sphere of it in water has no strong, clear peak between 0.5 and 5 eV, but rises to 83 μm² per μm³ by 5 eV. The sphere's plasmon needs ε₁ near −3.5 and a small ε₂.", "From 0.89 eV to 1.08 eV, ε₁ is negative for one polarisation and positive for another. But to count as hyperbolic it has to be larger in size than ε₂ in both, and no such range is 0.05 eV wide. Within that stretch it comes nearest at 0.96 eV, where ε is −24 + 83i nearly perpendicular to the bc plane and 2.9 + 70i along b."]}, "run_times": {"this_property": ["r²SCAN single point with independent-particle optics (7 atoms, 588 k-points, 129 bands, k·p interpolation between the k-points): 3.9 min on 4 vCPUs (AMD EPYC)."]}}